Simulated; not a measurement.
{"property": "capture of carriers at a defect's level", "host": "β-Ga₂O₃", "formula": "Ga2O3", "space_group": "C2/m", "defect": "S on a site of O next to Zr on a site of Ga", "symbol": "S_O–Zr_Ga", "level": "(+3/+2)", "lies_on": "site 1 of O's 3 kinds (3 Ga at a mean 1.91 Å in the crystal) and site 2 of Ga's 2 kinds (6 O at a mean 2.00 Å in the crystal)", "series": ["Capture at the levels of S_O–Zr_Ga in β-Ga₂O₃", "Capture at the (+3/+2) level of S_O in β-Ga₂O₃, alone and with a neighbouring defect", "Capture at the (+3/+2) level of Zr_Ga in β-Ga₂O₃, alone and with a neighbouring defect"], "method": "Every value is calculated by DFT, and not measured, in our plane-wave PAW DFT code. Each is under its method's name: the screened hybrid HSE06; DD-r²SCAN, which is r²SCAN with a share of 1/ε∞ = 0.265 of unscreened exact exchange; the middle-range hybrid HISS; or plain r²SCAN, whose gap is too narrow. The cell has 170 sites, on r²SCAN's lattice, with one mean-value k-point and smooth cutoffs centred on 510 eV (HSE06 and HISS) and 540 eV (DD-r²SCAN and r²SCAN). Each charge's start came from a search of many sites, shapes and spins in r²SCAN and HSE06, on an earlier build. HSE06 relaxed those starts. To find two states that a downhill path joins, one charge's structure is then given the other charge and relaxed. Each method relaxed both states at those spins, and followed each along the line through the minima, with closed shells kept unpolarised. Lower electronic states were searched for at both minima's structures, and not at the other points. The points take a looser SCF tolerance than the default, which moved a test's energy by under 0.2 meV. Where the carrier leaves its orbital on the defect, the difference of the two curves is extended as a straight line. Levels have Kumagai and Oba's correction (Phys. Rev. B 89, 195205), and count from that method's own band edges. The ions beyond the cell are added, as a second vibration that a point charge displaces, to the relaxation energies, Huang–Rhys factors, light, barriers and cross-sections. Cross-sections follow Alkauskas, Yan and Van de Walle (Phys. Rev. B 90, 075202), on each method's anharmonic curves. All take HSE06's electron–phonon coupling with the bands within 26 meV of the edge, uncorrected for the cell's charge, and a point charge's Sommerfeld factor at HSE06's harmonic mean mass. That analysis is by our own code. There is no spin–orbit coupling, dispersion term, vibrational entropy or narrowing of the gap by vibrations.", "lab_check": {"result": "This kind missed most of the marks that were set before it was compared with measurements. Only its levels passed. The figures are HSE06's, mostly for Si, Ge and GaN, and no gate oxide or silicon nitride was checked.", "levels": "Passed in HSE06 and DD-r²SCAN, and missed in the other two. 55 of 57 were found, and missed by 0.13 eV on average (10% of the gap), and by up to 0.67. DD-r²SCAN's missed by 0.13, HISS's by 0.18 and r²SCAN's by 0.28. Differences within a host missed by 0.14 eV, which is 90% of their mean size, though those over 0.2 eV had the right sign in 93% of pairs. The only three in oxides (Ga₂O₃ and ZnO) were all about 0.4 eV too shallow (34 to 71% of their depth). HSE06's gaps of GaN and AlN are 8% too narrow, and the other hybrids' 5 to 16% too wide. Oxides' gaps may be further off.", "relaxation_energies": "Missed. 20 were too large by 0.17 eV on average (53% of the measured mean), as an offset and not a factor, and the other hybrids' were larger still. In GaN about 0.07 eV of that comes from how the measured ones are defined. Changes within a host were good to 28%, and those over 0.1 eV had the right sign in 96% of pairs. Ten phonon energies were 37% too low, largely as they leave out the ions beyond the cell.", "light": "Missed. All 16 energies were too low, by 0.45 eV on average (17%; DD-r²SCAN's missed by 12% and HISS's by 11%) and by up to 1.3 in ZnO, though changes over 0.2 eV within a host all had the right sign. Ten widths in GaN were within 11% on average, but their order was unreliable.", "cross_sections": "Missed badly. 30 of 44 got a value. The 16 that release under three times their relaxation energy were off by a median factor of 10, and by up to 10⁵. The other 14 were off by a median factor of about 6,000, and by up to 10¹⁰ or more, nearly all too low, as were all 7 at attractive centres.", "barriers": "Missed. The cross-sections' own had a value for only 11, which missed by 0.02 eV on average, or as much as their size. Of the 16 classical barriers on the curves, 8 were under 0.1 eV, and the rest were 0.12 to 2.3 eV. So a high barrier or a small cross-section here doesn't show that the real capture is slow."}, "known_error": "A random sample, of 69 levels of 25 defects, was repeated in HSE06 in a cell about twice as large, at one k-point. In gaps over 2 eV the levels moved by 0.3% of the gap on average, the relaxation energies by 1.5% of their mean and the barriers by 5% of theirs. In narrower gaps those were 1.3%, 7% and 27%, the last mostly in a few cases. Cross-sections typically moved under twofold, but at worst by over 10⁵ (in Ge). By the later, fuller set of those repeats, about one in nine distances between the minima, and one in seven Huang–Rhys factors, moved by 10% or more. Searching 26 crossings in all coordinates changed their barriers by about 20% of their mean, and lowered 5 by over 0.1 eV. In a small cell, VASP's HSE06 repeated 172 sums of the two relaxation energies to 0.3% of their mean in the wider gaps, and to 0.5% in the narrower. In one more it ended in another electronic state, and was 55% higher. A barrier that rests on an extended curve is rough. Searching 61 defects again, with three times the random moves, found a lower state at 7 of their 183 stable charges (4%).", "definitions": "Q is the mass-weighted distance along the straight line from the higher charge's minimum (x = 0) to the lower's (x = 1). A charge's relaxation energy is its energy at the other's structure above its own minimum. Its phonon energy is from the cell's curvature along Q about that minimum, and its Huang–Rhys factor counts the phonons in its relaxation. A barrier on the curves is the least classical energy at which the two states meet, with the carrier at its band's edge. Tunnelling or a crossing off the line can make a real activation energy far lower, and a repulsive centre's field adds to it. Marcus's is (released − λ)²/4λ, for the mean relaxation energy λ, where the two are within twofold. A capture is inverted if it releases more than the final charge's relaxation energy. Light's energies are vertical ones, between the level and that band's edge. They're given where they lie in the gap and both charges keep the carrier on the defect, and don't show that it glows. A width is at half height, for a Gaussian. It takes one vibration along the line for all those in the cell, and so is narrower than they would give wherever soft and stiff ones both take part. A cross-section is for direct capture by many phonons alone, into one final structure, and is the coefficient over √(3kT/m), with the density-of-states mass. It leaves out capture through excited or hydrogen-like states, other vibrations, Auger capture and light, so a real one can be far larger. The carrier is taken to be in its band, though many oxides trap holes by themselves. A host's atom between the sites, with an empty site beside it, has sometimes just swung aside by about 1 Å, with its bonds whole. A small v is a vacancy.", "notes_with_values_in_HSE06_unless_they_name_another_method": ["In this host HSE06 traps a hole with no defect, about 0.24 eV from its band's edge. So a defect binds one only by as much as its level is deeper than that.", "Some of these results are doubtful; see the notes after them."], "band_gap_eV": {"HSE06": 4.21, "DD-r²SCAN": 5.54, "HISS": 5.39, "r²SCAN": 3.02}, "level_above_valence_band_eV": {"HSE06": 1.84, "DD-r²SCAN": 2.45, "HISS": 2.58, "r²SCAN": 0.72}, "distance_between_the_minima_u½Å": {"HSE06": 4.26, "DD-r²SCAN": 4.27, "HISS": 4.43, "r²SCAN": 4.47}, "longest_move_of_an_atom_Å": {"HSE06": 0.71, "DD-r²SCAN": 0.72, "HISS": 0.73, "r²SCAN": 0.73}, "part_of_each_relaxation_energy_from_ions_beyond_the_cell_eV": 0.3, "states": [{"charge": 3, "net_spin_μB": 0, "structure_in_HSE06": "One S lies 0.70 Å from a 3-fold site of O, with 1 O at 1.64 Å, 2 Ga at 2.28 to 2.39 Å and 1 Zr at 2.69 Å. One Zr lies on a 6-fold site of Ga, with 5 O at 1.99 to 2.15 Å and 1 S at 2.69 Å. Those two atoms are 2.69 Å apart. Of the host's other atoms, these have drawn apart: O–Ga from 1.94 to 2.96 Å.", "relaxation_energy_eV": {"HSE06": 2.73, "DD-r²SCAN": 2.97, "HISS": 3.25, "r²SCAN": 1.84}, "phonon_energy_meV": {"HSE06": 58, "DD-r²SCAN": 59, "HISS": 60, "r²SCAN": 57}, "Huang_Rhys_factor": {"HSE06": 46.0, "DD-r²SCAN": 49.0, "HISS": 53.0, "r²SCAN": 31.0}}, {"charge": 2, "net_spin_μB": 1, "structure_in_HSE06": "One S lies 0.60 Å from a 3-fold site of O, with 2 Ga at 2.23 to 2.34 Å, 3 O at 2.40 to 2.83 Å and 1 Zr at 2.59 Å. One Zr lies on a 6-fold site of Ga, with 5 O at 2.01 to 2.15 Å and 1 S at 2.59 Å. Those two atoms are 2.59 Å apart.", "relaxation_is_a_rough_one_from_an_extended_curve_in": "HSE06 and r²SCAN", "relaxation_energy_eV": {"HSE06": 2.39, "DD-r²SCAN": 2.49, "HISS": 2.48, "r²SCAN": 2.34}, "phonon_energy_meV": {"HSE06": 34, "DD-r²SCAN": 35, "HISS": 34, "r²SCAN": 32}, "Huang_Rhys_factor": {"HSE06": 64.0, "DD-r²SCAN": 66.0, "HISS": 68.0, "r²SCAN": 67.0}}], "electron_capture": {"reaction": "S_O–Zr_Ga(+3) + e⁻ → S_O–Zr_Ga(+2)", "centre": "attractive", "energy_released_eV": {"HSE06": 2.37, "DD-r²SCAN": 3.09, "HISS": 2.81, "r²SCAN": 2.3}, "barrier_rests_on_an_extended_curve_in": "HSE06, DD-r²SCAN, HISS and r²SCAN", "barrier_on_the_curves_eV": {"HSE06": 0.0, "HISS": 0.04, "r²SCAN": 0.0}, "Marcus's_barrier_eV": {"HSE06": 0.0, "DD-r²SCAN": 0.01, "HISS": 0.0, "r²SCAN": 0.01}, "emitted_light_eV": {"DD-r²SCAN": 0.61, "HISS": 0.33}, "no_cross_section": "No usable electron–phonon coupling was obtained."}, "hole_capture": {"reaction": "S_O–Zr_Ga(+2) + h⁺ → S_O–Zr_Ga(+3)", "centre": "repulsive", "energy_released_eV": {"HSE06": 1.84, "DD-r²SCAN": 2.45, "HISS": 2.58, "r²SCAN": 0.72}, "barrier_on_the_curves_eV": {"DD-r²SCAN": 0.05, "HISS": 0.06}, "Marcus's_barrier_eV": {"HSE06": 0.05, "DD-r²SCAN": 0.01, "HISS": 0.01, "r²SCAN": 0.22}, "absorbed_light_that_frees_the_carrier_eV": {"DD-r²SCAN": 4.93, "HISS": 5.06}, "no_cross_section": "No usable electron–phonon coupling was obtained."}, "agreement_between_methods": {"the_level_lies": {"in the gap's lower half": "HSE06, DD-r²SCAN, HISS and r²SCAN"}, "the_lower_barrier_on_the_curves_is": {"the electron's": "HSE06 and r²SCAN", "the hole's": "DD-r²SCAN", "neither, within 0.05 eV or both too high": "HISS"}, "the_electron's_capture_is": {"not inverted": "HSE06 and r²SCAN", "inverted": "DD-r²SCAN and HISS"}, "the_hole's_capture_is": {"not inverted": "HSE06, DD-r²SCAN, HISS and r²SCAN"}, "range_of_λ_among_the_hybrids_as_percent_of_its_mean": 11}, "atoms_in_HSE06": {"orbital_that_takes_the_carrier": "By Löwdin's projections at x = 0.5 and one k-point, which can make like atoms differ, it has 44% on S1 (mostly p), 32% on O1 (mostly p) and 6% on Zr1 (mostly d), and 2% on the half of the atoms that is furthest from the defect.", "bonds_and_near_distances_that_change_most_Å_from_+3_to_+2": ["O1–Ga5 2.964 → 2.111", "O1–S1 1.643 → 2.398", "Ga4–O1 2.230 → 2.020", "Ga5–O8 1.907 → 2.027", "S1–Zr1 2.692 → 2.594", "O7–Ga6 2.158 → 2.082"], "columns": "atom | place at x = 0, in Å from the defect's middle | move to x = 1, in Å | moments at x = 0 and 1, in μB | Bader charges likewise", "nearest_atoms": ["S1 | 0.44 0.97 -0.82 | -0.03 -0.09 0.07 | 0.00 0.43 | -0.01 -0.76", "Zr1 | -0.44 -0.97 0.82 | -0.05 0.00 0.00 | 0.00 0.05 | 2.69 2.68", "O1 | 1.87 1.67 -1.25 | 0.42 0.43 -0.38 | 0.00 0.37 | -1.25 -1.12", "O2 | -0.60 -2.40 2.20 | -0.01 -0.03 0.00 | 0.00 0.02 | -1.33 -1.34", "O3 | -0.09 -2.44 -0.51 | -0.01 0.00 0.01 | 0.00 0.00 | -1.33 -1.34", "O4 | -2.39 -0.80 0.27 | -0.04 -0.02 0.00 | 0.00 0.01 | -1.34 -1.34", "O5 | 1.56 -0.86 1.39 | -0.02 -0.03 0.03 | 0.00 0.00 | -1.36 -1.37", "O6 | -0.60 0.74 2.11 | 0.01 -0.01 0.01 | 0.00 0.01 | -1.37 -1.37", "Ga1 | -0.73 0.70 -2.76 | 0.04 -0.01 0.07 | 0.00 0.01 | 1.89 1.88", "Ga2 | -0.50 2.40 0.84 | 0.02 -0.02 -0.03 | 0.00 0.01 | 1.98 1.97", "Ga3 | 2.86 2.15 0.36 | -0.03 0.04 -0.18 | 0.00 0.01 | 1.98 1.98", "Ga4 | 2.71 0.52 -2.97 | 0.01 0.09 0.04 | 0.00 0.00 | 2.05 2.06", "O7 | 0.82 3.66 -3.50 | -0.04 0.02 -0.03 | 0.00 0.00 | -1.34 -1.34", "Ga5 | 2.72 3.86 -3.06 | -0.06 -0.13 0.15 | 0.00 0.01 | 2.02 2.05", "Ga6 | 0.94 5.21 -4.99 | 0.01 -0.03 0.04 | 0.00 0.00 | 2.05 2.05", "O8 | 2.84 5.27 -4.34 | -0.01 -0.04 0.07 | 0.00 0.00 | -1.35 -1.34"]}, "curves_in_HSE06": {"columns": "x | Q in u½Å | the cell's energy in eV above its own minimum, of S_O–Zr_Ga(+3) | of S_O–Zr_Ga(+2). Brackets mark a point that the curve leaves out, as one charge's electrons are changing their state there or before it, and a dash one that wasn't obtained.", "points": ["-0.47 | -1.99 | 2.657 | –", "-0.37 | -1.56 | 1.449 | –", "-0.26 | -1.11 | 0.638 | (2.840)", "-0.16 | -0.70 | 0.223 | (2.392)", "0.00 | 0.00 | 0.000 | (1.937)", "0.17 | 0.71 | 0.159 | 1.439", "0.33 | 1.42 | 0.534 | 0.943", "0.50 | 2.13 | 1.018 | 0.535", "0.67 | 2.84 | 1.535 | 0.242", "0.83 | 3.55 | 2.023 | 0.063", "1.00 | 4.26 | 2.430 | 0.000", "1.25 | 5.33 | (2.911) | 0.188", "1.43 | 6.10 | (3.391) | 0.676", "1.58 | 6.74 | – | 1.483", "1.71 | 7.29 | – | 2.709"]}, "host_crystal": {"primitive_cell_Å": ["0.0000 3.0398 0.0000", "-1.3888 0.0000 5.6410", "6.1283 -1.5199 0.0022"], "supercell_matrix": [[-2, -2, -1], [-4, 1, 0], [1, -1, -2]], "nearest_image_Å": 12.6, "means_over_directions_in_r²SCAN": {"optical_permittivity": 3.78, "static_permittivity": 11.0, "mean_longitudinal_optical_phonon_meV": 80}, "masses_of_one_band_and_valley_in_HSE06": {"electron": {"density_of_states": 0.27, "harmonic_mean": 0.27}, "hole": {"density_of_states": 3.7, "harmonic_mean": 3.6}}}, "notes_on_the_results": {"notes_with_values_in_HSE06_unless_they_name_another_method": ["At the other charge's structure S_O–Zr_Ga(+3) has a lower electronic state than the one whose values are given: by 0.20 eV in HSE06 (net spin 0 μB), 0.40 eV in DD-r²SCAN (net spin 2 μB), 0.33 eV in HISS (net spin 2 μB) and 0.18 eV in r²SCAN (net spin 2 μB).", "This S_O–Zr_Ga(+2) lies 0.02 eV above the lowest that was found at that charge, which lies on site 1 of Ga's 2 kinds (4 O at a mean 1.84 Å in the crystal) and site 1 of O's 3 kinds (3 Ga at a mean 1.91 Å in the crystal). The level between the two charges' lowest states, which needs a change of site, is at 1.82 eV from the valence band's edge.", "S_O–Zr_Ga(+2) is never the lowest charge (a negative U), by at least 0.51 eV: +3 and +1 are equal at 1.31 eV from the valence band's edge, though their lowest states and its own aren't all on one kind of site.", "In the search for starts this pair at +3 and +2 lay above its separated parts at every Fermi level, so there it isn't bound, and would last only while they can't move.", "In HSE06, DD-r²SCAN, HISS and r²SCAN an atom moves by over 0.6 Å, so one straight vibration describes the change only roughly.", "In r²SCAN the relaxation energy of S_O–Zr_Ga(+3) is from a calculated point that the curves leave out, where the carrier has partly spread. The extended curve passes above it, at 2.20 eV, since the spreading lowers that point and the extension can overshoot."]}, "run_times": ["HSE06 relaxation and search for lower electronic states in our DFT code, 3 runs (170 atoms): 25 to 36 s each on one H100.", "HSE06 in our DFT code: both charges' relaxations, the points of both curves, and the searches for lower electronic states (170 atoms): 222 s on one H100.", "HSE06 relaxation of the perfect supercell, and band edges in the primitive cell, in our DFT code (170 atoms): 19 s on one H200.", "HSE06 electron–phonon couplings with the band edges in our DFT code (170 atoms): 74 s on one H100.", "DD-r²SCAN in our DFT code: both charges' relaxations, the points of both curves, and the searches for lower electronic states (170 atoms): 356 s on one H100.", "DD-r²SCAN relaxation of the perfect supercell, and band edges in the primitive cell, in our DFT code (170 atoms): 17 s on one H200.", "HISS in our DFT code: both charges' relaxations, the points of both curves, and the searches for lower electronic states (170 atoms): 327 s on one H100.", "HISS relaxation of the perfect supercell, and band edges in the primitive cell, in our DFT code (170 atoms): 51 s on one H200.", "r²SCAN in our DFT code: both charges' relaxations, the points of both curves, and the searches for lower electronic states (170 atoms): 1,342 s on 32 vCPUs (AMD EPYC 9755).", "r²SCAN relaxation of the perfect supercell, and band edges in the primitive cell, in our DFT code (170 atoms): 20 s on 32 vCPUs (AMD EPYC)."]}